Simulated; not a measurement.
{"formula": "ZrTiSnO6", "space_group": "P4_2nm", "property": "second-order optical susceptibility", "method": {"name": "r²SCAN perturbation theory to third order, for the electrons at low frequency with the ions held", "program": "The DFT code, with our own scripts for the figures over directions", "known_error": "In our tests on 17 crystals with gaps over 1.5 eV in r²SCAN, a main entry was typically 15% from the one measured with infrared light and at worst 3 times it, in NaNO₂, and small entries were far rougher."}, "notes": ["The response has local fields but no excitons, and keeps r²SCAN's own gap, which is about 2.5 eV on its k-mesh, though a mesh can miss the band edges.", "d is half of χ⁽²⁾, in Voigt's notation with x, y and z along a, b and c. Symmetry, and Kleinman's at low frequency, gives the entries that aren't listed, and all change sign in the inverted crystal.", "A powder's d is Kurtz and Perry's root mean square over orientations, which ignores phase matching. The largest d is a size, without its sign.", "Miller's ratio is the powder's d over the cube of the mean linear susceptibility.", "Where a cation has a lone pair, as Pb, Bi and Sn can, r²SCAN can greatly overstate the polar distortion, as it did in PbTiO₃ and Sn₂P₂S₆.", "The values leave out spin–orbit coupling.", "The remaining notes are on the crystal's structure and ground state.", "The gap in r²SCAN is typically 20 to 30% too narrow, by our tests."], "values": {"powder_d_pm_per_V": 3.06, "largest_d_with_pump_and_harmonic_polarised_alike_pm_per_V": 3.64, "light_polarised_for_that_d": "at θ = 51° from z, at any φ", "d_pm_per_V": {"d31": 2.89, "d33": 1.35}, "refractive_indices_for_light_polarised": {"across c": 2.206, "along c": 2.344}, "miller_ratio_pm_per_V": 0.045}, "structure": {"cell": {"a": 4.747, "c": 9.418}, "sites": [["Zr", "2a", 0, 0, 0], ["Ti", "2a", 0, 0, 0.3313], ["Sn", "2a", 0, 0, 0.6669], ["O", "4c", 0.1888, 0.1888, 0.4948], ["O", "4c", 0.1922, 0.1922, 0.1763], ["O", "4c", 0.2048, 0.2048, 0.8312]], "relaxed_in": "r²SCAN", "starting_structure": "a calculated one from the Alexandria database"}, "ground_state": {"method": "r²SCAN", "program": "dft", "energy_above_hull_meV_per_atom": 62, "magnetic_order": "none"}, "run_times": {"this_property": ["r²SCAN DFPT Raman tensors and χ⁽²⁾ with their ground state (18 atoms, 75 k-points, further k-points of its own for the field's response): 53 s on 16 vCPUs (Intel Xeon)."]}}